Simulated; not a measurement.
{"formula": "CrTa4Te4", "space_group": "Pbam", "property": "band gap", "method": {"name": "HSE06, without phonons or spin–orbit coupling", "program": "dft", "known_error": "In our tests HSE06 closed several narrow gaps, of up to 0.3 eV, and an optical one of 0.75 eV. A zero can also be false where the real crystal has a lower symmetry."}, "notes": ["The calculation keeps the crystal's symmetry, so it could miss a gap that needs orbitals or charges to order, or atoms to pair."], "structure": {"cell": {"a": 10.65, "b": 18.537, "c": 4.802}, "sites": [["Cr", "4e", 0, 0, 0.25], ["Ta", "4g", 0.0651, 0.1205, 0], ["Ta", "4g", 0.2112, 0.9632, 0], ["Ta", "4h", 0.103, 0.8887, 0.5], ["Ta", "4h", 0.195, 0.0596, 0.5], ["Te", "4g", 0.1683, 0.6008, 0], ["Te", "4g", 0.1738, 0.8116, 0], ["Te", "4h", 0.1078, 0.2052, 0.5], ["Te", "4h", 0.1431, 0.4363, 0.5]], "relaxed_in": "r²SCAN+rVV10", "starting_structure": "a calculated one from the Materials Project"}, "values": {"band_gap_eV": 0.0, "band_gap_with_spin_orbit_eV": null}, "ground_state": {"method": "r²SCAN+rVV10", "program": "dft", "energy_above_hull_meV_per_atom": 0, "band_gap_eV": 0.0, "band_gap_with_spin_orbit_eV": 0.0, "magnetic_order": "none"}, "notes_on_the_results": {"notes": ["HSE06 with spin–orbit coupling wasn't run, since it would probably need more memory than a run is given here.", "The remaining notes are on the crystal's structure and ground state.", "Spin–orbit coupling takes the ground state's density of states at the Fermi level from 0.19 to 0.31 per eV per atom."]}, "run_times": {"this_property": ["HSE06 single point with band energies (36 atoms, 8 k-points, bands at 6 k-points): 73 s on 32 vCPUs (AMD EPYC).", "HSE06 single point (36 atoms, 8 k-points): 43 s on 32 vCPUs (AMD EPYC).", "Together these used 62 vCPU-minutes."]}}